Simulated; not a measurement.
{"formula": "Ca2Pd4GeSi3", "space_group": "P-4m2", "property": "plasma frequency and Fermi velocity", "method": {"name": "r²SCAN", "program": "The DFT code and BoltzTraP2 26.3.1", "known_error": "In our tests on 28 metals, its plasma frequencies missed the measured ones by 13% in the median and were mostly too high, most of all in the magnets Fe and FeSn, at 1.7 and 2.6 times the measured."}, "notes": ["BoltzTraP2 interpolated the bands from 288 irreducible k-points. The sums over the Fermi surface are at 300 K, without spin–orbit coupling. The plasma frequency is Drude's, unscreened. All electrons are taken to have one mean free path λ, which isn't calculated. Correlations that make electrons heavier are left out."], "values": {"plasma_frequency_eV": 5.36, "rms_fermi_velocity_1e5_m_per_s": 6.85, "resistivity_times_mean_free_path_1e-16_ohm_m2": 12.0, "lowest_plasma_frequency_eV": 3.71, "highest_plasma_frequency_eV": 6.02, "resistivity_times_mean_free_path_along_best_axis_1e-16_ohm_m2": 9.19, "resistivity_times_mean_free_path_along_worst_axis_1e-16_ohm_m2": 30.1}, "structure": {"cell": {"a": 4.195, "c": 10.101}, "sites": [["Ca", "2g", 0, 0.5, 0.2519], ["Pd", "1a", 0, 0, 0], ["Pd", "1b", 0.5, 0.5, 0], ["Pd", "2g", 0, 0.5, 0.6355], ["Ge", "1c", 0.5, 0.5, 0.5], ["Si", "1d", 0, 0, 0.5], ["Si", "2g", 0, 0.5, 0.8748]], "relaxed_in": "r²SCAN", "starting_structure": "a calculated one from the Alexandria database"}, "ground_state": {"method": "r²SCAN", "program": "dft", "energy_above_hull_meV_per_atom": 51, "magnetic_order": "none"}, "notes_on_the_results": {"notes": ["The plasma frequency is 6.02 eV in the ab plane and 3.71 along c, with a root mean square of 5.36. On their own k-mesh, these sums have 0.42 states per eV and atom at the Fermi level.", "The resistivity times λ is 9.19 × 10⁻¹⁶ Ω m² in the ab plane and 30.1 along c, with a harmonic mean of 12.0."]}, "run_times": {"this_property": ["r²SCAN single point with band energies (10 atoms, 256 k-points, bands at 50 k-points): 28 s on 4 vCPUs (AMD EPYC).", "r²SCAN single point with band energies, 4 runs (10 atoms, 256 k-points): from 11 s (bands at 126 k-points) to 27 s (bands at 320 k-points) on 16 vCPUs (AMD EPYC), summing to 78 s.", "BoltzTraP2, band interpolation and Boltzmann transport, 3 runs (10 atoms, 7 bands): from 6 s (50 irreducible k-points) to 12 s (288 irreducible k-points) on 4 vCPUs (AMD EPYC), summing to 24 s.", "Together these used 24 vCPU-minutes."]}}